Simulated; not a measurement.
{"film": "amorphous In–Zn oxide (In:Zn = 2:1)", "defect": "two H in an oxygen vacancy", "method": "Plane-wave PAW DFT in VASP 6.6.1, with the potentials In_d, Ga_d_GW, Zn, O and H, at 450 eV, in a periodic amorphous cell of about 72 metal atoms, made self-consistent at the one k-point (¼, ¼, ¼). Each run begins with a rough one in PBEsol, which in a charged cell gives a BRMIX warning, as it starts from neutral atoms. Every run is a single point at a structure that r²SCAN relaxed in our DFT code, in a cell that a learned potential had quenched. A defect's structure is a minimum from a search about one site. It needn't be the lowest there, nor its charge the stable one. The cell has one defect for about 100 O, and a uniform background cancels any charge. Its O are matched to the perfect film's by the least movement, which also names any vacant site, and a distance from the defect is from the nearest of that site and its H. r²SCAN and LAK are meta-GGAs, and HSE06 is a screened hybrid. A shift is a core electron's binding energy, as XPS sees it, less its element's mean in the perfect cell. An initial-state shift has no hole, and is that of the depth of r²SCAN's 1s level, for the metals too. A shift with the hole comes from the cost in total energy of taking an electron from one atom's O 1s, In 3d, Ga 2p or Zn 2p shell and out of the cell, while the valence electrons relax, without spin, and the atoms and the other core electrons are held. That cost less the 1s level's depth is set against its mean over eight O, or two atoms of that metal, drawn at random from the perfect cell, and the difference is added to the initial-state shift. A defect's cell is aligned with the perfect one on the levels of the half of the atoms that lie furthest from the defect. The atoms described are any hydroxyl's O, the nearest metal to any H on metal and, where electrons are trapped, the nearby metal or pair of metals whose spheres gain most s electrons in r²SCAN. Beside an H, those must also match the metals that hold the electrons in our DFT code. If that leaves no O or no metal, the most changed one is added, which is that within 4 Å whose 1s level the defect moves most, up or down. In, Ga and Zn count as bonded to O within 2.65, 2.35 and 2.5 Å, and to H within 2.45, 2.2 and 2.25, and H to O within 1.3.", "film's_making": "The film is modelled by 8 cubic, periodic and stoichiometric cells of 168 atoms, with no surface and no hydrogen of their own. A learned potential cooled each from a melt, at 30 K/ps from 1,900 to 700 K, at no pressure. Most compositions were cooled more slowly, but those like this one then tend to crystallise. r²SCAN relaxed the cells to zero pressure, though a cube keeps a shear stress of about 1 GPa, and aged them: it put a vacancy (neutral, and +2) or a proton at each O, or a hydride beside each metal atom, relaxed, undid that and relaxed again, and kept any form that was over 0.04 eV lower with no O–O or metal–metal bond. A wider search can still find lower ones. A sputtered or ALD film isn't made so, and its structure may differ.", "known_errors": "An initial-state shift can have the wrong sign beside a defect: in our first 450 or so defects, r²SCAN's hole added 0.4 to 1.0 eV at a hydroxyl, and took 0.3 to 1.0 eV from a metal with trapped electrons, 0.2 ± 0.1 from a hydride's metal and 0.1 ± 0.2 from an O beside a vacancy. Beside a charged defect that was alone, with no free carriers, the shifts would be roughly 0.2 eV higher for each positive charge and lower for each negative one, which can be 100% of them, and that isn't added. The few drawn atoms leave the zero of the shifts with a hole unsure by about 0.04 eV, or 8% of a shift of 0.5 eV. In five defects' cells, a cutoff of 600 eV or four k-points moved r²SCAN's shifts by at most 0.01 eV, or 2% of their mean size. Between gases, such shifts were within about 5% of those of PySCF with all electrons, though each metal had only two or three gases. No larger cell was tried, and no second code has repeated a film.", "lab_check": "Against hydroxyls' measured O 1s shifts in eight crystalline hydroxides and oxyhydroxides, r²SCAN's were 14% (0.16 eV) off on average, mostly too small, which passes our bar of 25%. LAK's and HSE06's were 12% off. In amorphous InGaZnO₄, ZnGa₂O₄ and ZnAl₂O₄, seven separations of O 1s from a metal's line, less the same in that metal's own oxide, were 92% (0.23 eV) off in r²SCAN, which misses that bar, though the sources themselves scatter by 0.1 to 0.3 eV. The shifts of metal–metal bonds in GaSe and InSe had the right sign and were 33% too small, but are too few for a test. No shift at a vacancy or a hydride was checked.", "series": "XPS shifts: pairs of H in oxygen vacancies in amorphous In–Zn oxide (In:Zn = 2:1)", "cell": {"name": "cell 4, site 82", "atoms_with_no_defect": "In48 Zn24 O96", "side_Å": 13.02, "film's_density_g/cm³": 6.48}, "charge": "+2", "hydrogen_is": "one H on metal and a hydroxyl", "metals_about_the_vacant_site_in_the_perfect_film": "In2Zn2", "atoms_within_4_Å_of_the_defect_or_described_below,_by_their_numbers_in_this_cell,_xyz_in_Å": "the vacant site: -0.39 0.00 0.38; H 167: 0.00 0.00 0.00; H 168: -0.64 -1.90 -3.47; O 82: -0.55 -2.51 -2.65; O 117: -0.64 -0.91 -4.67; In 31: 1.79 -0.46 0.20; Zn 59: -0.12 1.28 2.13; Zn 56: -0.79 1.78 -1.05; Zn 50: 0.71 -3.00 -5.27; O 133: -0.07 2.53 0.62; In 18: -2.10 -1.61 -1.36; In 12: -2.22 -1.12 1.84; O 79: -0.93 -4.02 -5.17; In 28: 1.73 -2.60 -2.28; O 139: -2.08 0.93 2.34; O 98: 1.50 -0.14 2.39; O 129: -1.66 -2.53 0.43; O 125: -1.96 0.31 -2.05; In 20: -0.56 0.96 -3.77; O 103: 2.16 -2.14 -4.27; O 74: 1.20 -2.66 -0.20; In 27: -0.73 -4.84 -3.20; O 150: 0.73 1.73 -2.39; O 157: 2.78 1.52 -0.28; In 30: -2.35 -0.46 -5.75; O 120: 2.69 -0.74 -1.74; O 148: 1.37 -4.73 -2.96; O 161: -0.78 -2.03 3.22; Zn 53: 1.82 3.07 0.42; O 121: -3.87 -0.94 0.40; In 2: -3.17 -3.91 -5.14; O 107: -3.82 -2.77 -1.78; O 104: -1.42 -4.93 -1.22; O 132: -4.38 -1.09 -4.06; O 151: -3.17 -2.28 -6.39; O 95: -2.64 1.28 -4.54; Zn 54: 2.49 -0.59 -5.49; O 144: -2.83 -5.23 -3.54; O 113: 3.52 -1.60 1.03", "about_this_form": ["The film doesn't go back once this defect is undone, so its changes include a lasting rearrangement."], "atoms": [{"line": "O 1s of atom 82", "is": "a hydroxyl's O", "neighbours_(and_how_many_O_each_metal_has)": "In at 2.20 Å (5 O), In at 2.32 Å (6 O), In at 2.41 Å (6 O); H at 1.027 Å", "from_the_defect_Å": 1.03, "in_the_perfect_film": "Zn at 2.08 Å (4 O), In at 2.14 Å (4 O), In at 2.19 Å (6 O), In at 2.24 Å (5 O)", "moved_from_there_Å": 0.18, "initial-state_shift_in_r²SCAN_eV": 0.67, "of_which_the_change_from_the_perfect_film_eV": 0.64, "shift_with_the_hole_eV": {"r²SCAN": 1.15, "LAK": 1.29, "HSE06": 1.16}}, {"line": "In 3d of atom 31", "is": "the nearest metal to an H on metal", "neighbours": "O at 2.16, 2.23, 2.23, 2.27 and 2.31 Å; H at 1.86 Å; nearest metal Zn at 3.19 Å", "from_the_defect_Å": 1.86, "in_the_perfect_film": "O at 2.17, 2.17, 2.19, 2.26, 2.29 and 2.33 Å; nearest metal Zn at 3.21 Å", "moved_from_there_Å": 0.16, "initial-state_shift_in_r²SCAN_eV": 0.09, "of_which_the_change_from_the_perfect_film_eV": -0.02, "shift_with_the_hole_eV": {"r²SCAN": -0.15, "LAK": -0.16, "HSE06": -0.17}}], "other_atoms_within_4_Å": {"columns": "the atom (and its neighbours), its distance from the defect in Å, its initial-state shift in r²SCAN, and the change in that from the perfect film, in eV", "rows": ["O 117 (In2, was In2Zn) 1.55 -0.14 -0.02", "Zn 59 (4 O) 2.19 0.37 0.37", "Zn 56 (4 O and 1 H, was 5 O) 2.21 0.15 0.34", "Zn 50 (3 O, was 4 O) 2.50 0.58 0.45", "O 133 (Zn4) 2.56 0.43 0.48", "In 18 (5 O, was 4 O) 2.59 0.38 0.10", "In 12 (5 O, was 6 O) 2.59 0.09 0.25", "O 79 (In3Zn) 2.73 0.37 -0.15", "In 28 (6 O) 2.74 -0.06 0.09", "O 139 (In2Zn2) 2.76 0.37 0.42", "O 98 (In3Zn2, was In3Zn) 2.77 0.22 0.11", "O 129 (In3) 2.82 -0.01 0.22", "O 125 (In3Zn) 2.85 0.20 0.14", "In 20 (5 O) 2.88 0.15 0.23", "O 103 (InZn3) 2.92 0.03 0.20", "O 74 (In4) 2.92 -0.07 -0.04", "In 27 (6 O, was 5 O) 2.96 0.38 0.11", "O 150 (In2Zn) 3.04 -0.19 0.06", "O 157 (In2Zn2) 3.18 -0.09 -0.01", "In 30 (5 O) 3.19 0.05 -0.06", "O 120 (In4) 3.29 -0.25 -0.03", "O 148 (In4) 3.51 0.50 0.05", "O 161 (In4) 3.52 -0.28 -0.08", "Zn 53 (4 O) 3.60 -0.05 0.12", "O 121 (In3Zn, was In2Zn) 3.61 0.15 0.27", "In 2 (5 O) 3.64 0.20 0.15", "O 107 (In4) 3.71 0.45 0.11", "O 104 (In3) 3.86 -0.12 0.09", "O 132 (In3) 3.88 0.04 0.17", "O 151 (In4) 3.89 0.54 0.06", "O 95 (In4) 3.91 0.58 0.05", "Zn 54 (4 O) 3.95 -0.32 -0.11", "O 144 (In3Zn) 3.99 0.42 0.14", "O 113 (In3Zn, was In4Zn) 4.00 -0.01 0.09"]}, "initial-state_shifts_in_r²SCAN_of_the_cell's_94_O_other_than_a_hydroxyl's": {"mean_change_from_the_perfect_film_of_the_22_within_4_Å_eV": 0.11, "greatest_eV": {"here": 0.8, "at_the_same_sites_in_the_perfect_film": 0.6}, "number_over_+0.8_eV": {"here": 0, "at_the_same_sites_in_the_perfect_film": 0}}, "rough_addition_to_the_shifts_beside_the_defect_if_it_were_alone,_with_no_background_or_free_carriers,_as_a_point_charge_in_the_film's_calculated_static_permittivity_eV": 0.37, "mean_seconds_for_one_hole_on_16_vCPUs,_with_the_last_two_starting_from_r²SCAN's_orbitals": {"the start in PBEsol": 252, "r²SCAN": 459, "LAK": 592, "HSE06": 2013}, "run_times": ["r²SCAN ground state, with core levels and field gradients, in VASP, 2 runs (168 to 169 atoms): 707 to 718 s each on 16 vCPUs (AMD EPYC).", "single points with a core hole in r²SCAN, then LAK, then HSE06, in VASP, 2 runs (169 atoms): 2,797 to 3,841 s each on 16 vCPUs (AMD EPYC, Intel Xeon).", "LAK ground state, with core levels and field gradients, in VASP (169 atoms): 854 s on 16 vCPUs (AMD EPYC).", "HSE06 ground state, with core levels and field gradients, in VASP (169 atoms): 1,971 s on 16 vCPUs (Intel Xeon)."]}